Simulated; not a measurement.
{"formula": "Sr2CoReO6", "space_group": "P2_1/c", "property": "band gap and magnetic moments under pressure", "method": {"name": "r²SCAN+U (U = 2.3 eV on Co), from cells of slightly less and more volume with the shape and atoms relaxed, at 0 K", "program": "dft", "known_error": "In our tests of r²SCAN on nine mostly stiff crystals without moments, the gap's dE/d ln V was on average 1.0 eV from the measured one and its dE/dP 7 meV per GPa, though a soft crystal's error per GPa can be many times that, and those tests say nothing of a magnet's slopes."}, "notes": ["The remaining notes are on the crystal's structure and ground state.", "The ground state's two gaps alone don't show whether spin–orbit coupling has inverted the bands.", "The magnetic orders were compared without spin–orbit coupling, which is strong on Re, and can change which is lowest.", "r²SCAN+U can choose the wrong magnetic order, or give one to a crystal that really has none."], "caution": "Some of these results are doubtful; see the notes after them.", "structure": {"cell": {"a": 5.581, "b": 5.583, "c": 9.678, "beta": 124.88}, "sites": [["Sr", "4e", 0.2535, 0.0179, 0.7504], ["Co", "2a", 0, 0, 0], ["Re", "2d", 0.5, 0, 0.5], ["O", "4e", 0.2118, 0.0056, 0.2603], ["O", "4e", 0.2608, 0.7129, 0.0218], ["O", "4e", 0.3105, 0.2316, 0.0257]], "relaxed_in": "r²SCAN+U (U = 2.3 eV on Co)", "starting_structure": "a calculated one from the Materials Project"}, "values": {"gap_slope_with_pressure_meV_per_GPa": null, "gap_slope_with_log_volume_eV": null, "least_direct_gap_slope_with_log_volume_eV": null, "log_moment_slope_with_log_volume": 0.27, "hydrostatic_bulk_modulus_GPa": 148}, "ground_state": {"method": "r²SCAN+U", "program": "dft", "energy_above_hull_meV_per_atom": 0, "band_gap_eV": 0.13, "band_gap_with_spin_orbit_eV": 0.1, "magnetic_order": "ferrimagnetic"}, "notes_on_the_results": {"notes": ["With 1% less and more volume (steps of 0.01 in ln V), and the shape and atoms relaxed, in the same magnetic order, the pressure changes by +1.52 and −1.44 GPa, which is a bulk modulus of 148 GPa. Each 1% of volume changes a by 0.29%, b by 0.36% and c by 0.33%, and the angles too.", "The r²SCAN+U gap changes by −6 meV when squeezed and by +11 meV when stretched. Those make no single slope. The squeezed side alone gives a dE/d ln V of 0.60 eV and the stretched side 1.11, and neither counts as a result.", "The least direct gap changes by −5 meV when squeezed and by +12 meV when stretched. Those make no single slope. The squeezed side alone gives a dE/d ln V of 0.54 eV and the stretched side 1.16, and neither counts as a result.", "The integral of the spin density's size, which is 0.38 μB per atom, changes by −0.25% when squeezed and by +0.29% when stretched, so d ln m/d ln V is 0.27. The net moment doesn't change.", "Spin–orbit coupling may invert the bands, and these values, which leave it out, could then be far off.", "The remaining notes are on the crystal's structure and ground state.", "The lowest calculated mixture of competing phases rests on the fitted energy of Co, with which that metal's compounds are usually off by 0.1 eV for each of its atoms, and seldom by over 0.3. Alloys and other metal-rich compounds of Co are left out in r²SCAN+U, and one of them might lower the mixture.", "The crystal has moments on Re, which has no U, and in our tests on such compounds so narrow a gap in r²SCAN+U was typically a seventh of HSE06's."]}, "run_times": {"this_property": ["r²SCAN+U relaxation in a fixed cell, 9 runs (20 atoms, 150 k-points, spin-polarised): from 19 s (1 step) to 1.7 min (7 steps) on 16 vCPUs (AMD EPYC), summing to 9.3 min.", "r²SCAN+U single point with band energies, 3 runs (20 atoms, 150 k-points, bands at 170 k-points, spin-polarised): 30 to 40 s each on 16 vCPUs (AMD EPYC), summing to 1.7 min.", "Together these used 2.9 vCPU-hours."]}}